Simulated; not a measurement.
{"formula": "BaCaFe4O8", "space_group": "P-31m", "property": "effective masses", "method": {"name": "r²SCAN+U without spin–orbit coupling or phonons, as the bare bands' conductivity masses, averaged over each edge's carriers at 300 K", "program": "The DFT code and BoltzTraP2 26.3.1"}, "notes": ["A carrier's mass is the harmonic mean over directions.", "The distance to the next band is the least at one k-point, among the states within 0.1 eV of the edge.", "The moments are held in their order, which a real crystal may have lost at 300 K. Another order, even of nearly the same energy, can halve or double a heavy mass.", "These masses can depend strongly on the U, and with the same U two codes differed by a quarter in one of our tests. Real carriers in such a crystal may hop as small polarons, which are left out.", "The remaining notes are on the crystal's structure and ground state.", "In our tests on oxides, the gap in r²SCAN with a U missed measured ones by 0.5 eV on average, and was about as often too wide as too narrow.", "r²SCAN+U can choose the wrong magnetic order, or give one to a crystal that really has none."], "caution": "Some of these results are doubtful; see the notes after them.", "values": {"electron_mass_mₑ": 21, "electron_masses_by_direction_mₑ": {"in the ab plane": 17, "along c": 37}, "electron_density_of_states_mass_mₑ": 30, "effective_density_of_conduction_states_at_300_K_per_cm3": 4e+21, "conduction_bottom_at": "L", "distance_to_the_next_conduction_band_of_its_spin_eV": 0.0, "hole_mass_mₑ": 5.8, "hole_masses_by_direction_mₑ": {"in the ab plane": 7.6, "along c": 3.9}, "hole_density_of_states_mass_mₑ": 10, "effective_density_of_valence_states_at_300_K_per_cm3": 8e+20, "valence_top_at": "M", "distance_to_the_next_valence_band_of_its_spin_eV": 0.0}, "structure": {"cell": {"a": 5.421, "c": 7.695}, "sites": [["Ba", "1a", 0, 0, 0], ["Ca", "1b", 0, 0, 0.5], ["Fe", "4h", "1/3", "2/3", 0.2403], ["O", "2c", "1/3", "2/3", 0], ["O", "6k", 0.3319, 0, 0.3031]], "relaxed_in": "r²SCAN+U (U = 2.5 eV on Fe)", "starting_structure": "a measured one from the Crystallography Open Database"}, "ground_state": {"method": "r²SCAN+U", "program": "dft", "energy_above_hull_meV_per_atom": 0, "magnetic_order": "antiferromagnetic"}, "notes_on_the_results": {"notes": ["The conduction band comes within 0.02 eV of its bottom at M too."], "on_the_method": {"known_error": "We have no test on magnets or on bands as narrow as its electrons' and holes', whose masses depend strongly on the functional and the U, and whose real carriers often hop as small polarons."}}, "run_times": {"this_property": ["r²SCAN+U single point with band energies, 6 runs (14 atoms, 245 k-points, spin-polarised): from 11 s (bands at 18 k-points) to 56 s (bands at 320 k-points) on 16 vCPUs (AMD EPYC), summing to 2.7 min.", "BoltzTraP2, band interpolation and Boltzmann transport (14 atoms, 30 bands, 317 irreducible k-points): 15 s on 4 vCPUs (Intel Xeon).", "Together these used 44 vCPU-minutes."]}}